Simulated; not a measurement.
{"material": "amorphous Ni₆₀Zr₂₆Al₁₄", "family": "amorphous metals", "design": {"base": "Ni", "second": "Al", "second_percent": 14, "third": "Zr", "third_percent": 26, "fourth": null, "fourth_percent": 0}, "nominal_atomic_percent": {"Al": 14.0, "Ni": 60.0, "Zr": 26.0}, "method": "The learned potential PET-MAD-S 1.6 cooled 6 melts of about 100 atoms (starting temperature 2100 to 2300 K) at 23 to 25 K/ps, with its pressure corrected to DFT's, to 45% of their starting temperature, and then to 300 K in a few ps. r²SCAN then relaxed each glass's atoms and volume at 0 K. So fast a quench leaves more disorder than a real glass has, and the composition may really crystallise or unmix. VASP then calculated the cells in r²SCAN at one k-point, without spin. A cell counts as relaxed if no force is over 0.15 eV/Å. For the moduli, our DFT code relaxed the atoms of each cell further, to a tolerance of 0.01 eV/Å, in r²SCAN at one k-point, at VASP's volume and with spin treated as in VASP. In the cells that gave moduli, no atom moved by more than 0.05 Å. Our DFT code then relaxed the atoms again under each of six strains, at ±1%. A cell gives no moduli if an atom then moves by over 0.15 Å. The cells that stay elastic may be stiffer than the others. A standard error from two or three cells can be far too small. One k-point is coarse for a metal, so a finer mesh could move the moduli either way. The moduli are Voigt's averages, an upper bound. Neighbours are counted within the mean of their solid-angle shells, and their means are over the atoms. The mean bond length averages each kind of bond's median. In the list of neighbours alone, the pairs of Zr with any metal are instead counted up to the first minimum in each pair's radial distribution function, pooled over our metallic glasses: 3.84 Å for Al–Zr, 3.74 Å for Ni–Zr and 4.18 Å for Zr–Zr. Those minima are broad, and cutoffs that were 0.1 Å shorter would lower the count around Zr by 2%. The longest of those pairs needn't touch. The solid-angle shells leave out a large atom's furthest neighbours, so the mean coordination number is under this list's average of 13.1, and the mean bond length is shorter than it would be over this list's pairs. Counts up to those minima weren't in the check against measurements. The formation energy is from the elements' crystals and molecules, whose runs had their own cutoff and k-meshes, with no correction.", "check_against_measurements": {"summary": "Against measurements on amorphous metals, this method's mean error, and its root-mean-square error in a change, were: density 3% high and 9% (31 cases); Young's modulus 9% low and 17% (58 cases, and 2 with no value). Over amorphous materials of all sorts, they were 1% high and 2% for 50 bond lengths, and 1% high and 13% for 53 coordination numbers. No formation energy or thermal conductivity was compared. Magnetisations were compared almost only for alloys rich in Fe, Co and Ni. The spins start parallel, so a dilute alloy can keep a moment here and really be no ferromagnet, as Co₄₅Y₅₅ did, with 0.12 T. Moduli for which DFT relaxed the atoms under strain, as here, weren't compared with measurements. In those that were, a learned potential proposed how the atoms shift, which relaxes them less fully, and so gives stiffer values. So this record's method is probably further below measured moduli, on average, than that comparison shows.", "properties": {"density": {"bar": "missed, with an error in a change of 9%, against a bar of 5.5% and 80% for predicting no change", "least_change_taken_as_resolved": "10%"}, "Young's modulus": {"bar": "unchecked", "least_change_taken_as_resolved": "22%"}}}, "density_g_per_cm3": {"mean": 7.423, "standard_error": 0.007, "cells": 6}, "youngs_modulus_gpa": {"mean": 101.399, "standard_error": 3.51, "cells": 3}, "mean_coordination": {"mean": 11.953, "standard_error": 0.046, "cells": 6}, "mean_bond_length_angstrom": {"mean": 2.698, "standard_error": 0.002, "cells": 6}, "formation_energy_ev_per_atom": {"mean": -0.399, "standard_error": 0.003, "cells": 6}, "reuss_lower_bound_on_youngs_modulus_gpa": 92.167, "neighbours": {"Al": {"Al": {"number": 0.786, "median_distance_angstrom": 2.795}, "Ni": {"number": 7.655, "median_distance_angstrom": 2.506}, "Zr": {"number": 4.667, "median_distance_angstrom": 3.057}}, "Ni": {"Al": {"number": 1.786, "median_distance_angstrom": 2.506}, "Ni": {"number": 5.461, "median_distance_angstrom": 2.558}, "Zr": {"number": 4.267, "median_distance_angstrom": 2.751}}, "Zr": {"Al": {"number": 2.513, "median_distance_angstrom": 3.057}, "Ni": {"number": 9.846, "median_distance_angstrom": 2.751}, "Zr": {"number": 4.577, "median_distance_angstrom": 3.427}}}, "notes_on_the_results": {"remarks": ["Cell 1 gave no elastic constants. An atom moved by over 0.15 Å under a strain of 1%, which doesn't count as elastic.", "Cell 3 gave no elastic constants. An atom moved by over 0.15 Å under a strain of 1%, which doesn't count as elastic.", "Cell 6 gave no elastic constants. An atom moved by over 0.15 Å under a strain of 1%, which doesn't count as elastic."]}, "run_times": ["tight r²SCAN relaxation in our DFT code, 6 runs (100 atoms): 28 to 100 s each on 16 vCPUs (AMD EPYC, Intel Xeon).", "r²SCAN relaxations in our DFT code at a strain of each sign, 26 runs (100 atoms): 53 to 164 s each on 16 vCPUs (AMD EPYC, Intel Xeon)."]}